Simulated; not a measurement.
{"formula": "BiSn2S4", "space_group": "R-3m", "property": "electric field gradients and quadrupole couplings", "method": {"name": "r²SCAN+rVV10", "program": "dft", "known_error": "In our tests on 74 crystals, 83 quadrupole couplings of various elements lay typically 10% from the measured ones, and within 25% four times in five, though small ones can be far off."}, "notes": ["The gradients are for atoms at rest. Vzz is the tensor's principal value of largest size. A coupling is the size of eQVzz/h, for the isotope's tabulated quadrupole moment Q (Stone, IAEA, INDC(NDS)-0833, 2021, and for Bi arXiv:2503.19488). A site's number counts its element's sites in the structure's order. The gradients are calculated with harder PAW data than usual, which can change the gradients at elements other than Bi by about a tenth.", "Spin–orbit coupling is left out, which can move the gradients at and beside Bi and Sn. In our tests it moved some heavy elements' by next to nothing, and Bi's in Bi₂Se₃ by over half."], "caution": "Some of these results are doubtful; see the notes after them.", "structure": {"cell": {"a": 3.945, "c": 38.347}, "sites": [["Bi", "3a", 0, 0, 0], ["Sn", "6c", 0, 0, 0.2368], ["S", "6c", 0, 0, 0.1309], ["S", "6c", 0, 0, 0.3769]], "relaxed_in": "r²SCAN+rVV10", "starting_structure": "a calculated one from the Alexandria database"}, "values": {"sites": {"Bi": {"Vzz_1e21_V_per_m2": 3.16, "asymmetry": 0.0, "Vzz_axis": "along c", "isotope": "209Bi", "quadrupole_coupling_size_MHz": 32.3, "highest_NQR_line_MHz": 5.38}, "Sn": {"Vzz_1e21_V_per_m2": -1.84, "asymmetry": 0.0}, "S1": {"Vzz_1e21_V_per_m2": -2.16, "asymmetry": 0.0, "isotope": "33S", "quadrupole_coupling_size_MHz": 3.63, "highest_NQR_line_MHz": 1.81}, "S2": {"Vzz_1e21_V_per_m2": 2.07, "asymmetry": 0.0, "isotope": "33S", "quadrupole_coupling_size_MHz": 3.47, "highest_NQR_line_MHz": 1.74}}}, "ground_state": {"method": "r²SCAN+rVV10", "program": "dft", "energy_above_hull_meV_per_atom": 112, "magnetic_order": "none"}, "notes_on_the_results": {"notes": ["At Bi, a coarser mesh of k-points changes the gradient by 5%.", "By Löwdin's projections, Bi's p orbital along the axis of Vzz holds 0.75 electrons, and the two across it 0.77 each on average. These counts move charge from anions to cations, so they compare only between sites with like neighbours, and to about 0.03 electron. In our tests an imbalance of under 0.2 electron followed the gradient poorly.", "At Sn, S1 and S2, a coarser mesh of k-points may change the gradient by up to a quarter, or by 0.04 × 10²¹ V/m² where it is small."]}, "run_times": {"this_property": ["r²SCAN+rVV10 single point with electric field gradients, 2 runs (7 atoms, 800 eV cutoff): 13 s (1,024 k-points) and 26 s (2,646 k-points) on 16 vCPUs (AMD EPYC).", "r²SCAN+rVV10 single point (7 atoms, 675 k-points): 15 s on 4 vCPUs (AMD EPYC).", "Together these used 11 vCPU-minutes."]}}